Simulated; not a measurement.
{"formula": "BeAlSiO4(OH)", "space_group": "P2_1/c", "property": "the electronic and static permittivities, Born charges and optical vibrations at Γ", "method": {"name": "the dielectric response, starting from the crystal as relaxed in PBE+D3", "program": "our DFT code", "run_in": "PBE+D3", "as_run": ["Our DFT code calculated the response to a field and the vibrations at Γ by perturbation theory in PBE+D3, for the relaxed crystal."], "by_quantity": ["birefringence: PBE+D3, of the electrons alone, at long wavelengths; in size", "refractive index: PBE+D3, of the electrons alone, at long wavelengths"], "in_general": "Perturbation theory gives the electronic permittivity and, except in most magnets, the Born charges. Where it can't take the ground state's functional, another stands in. Harmonic vibrations give the ions' part. Against measurements, r²SCAN's electronic permittivity was typically 5% off (HSE06's 2%), at worst 31% high or 66% low, and the top frequency 3%. Across 120 crystals, r²SCAN's static permittivity was typically 4% off below 20, and 21% above. Our DFT code gives the electrons' response and force constants. A repeat uses VASP. Our own scripts take slopes where runs give only forces or Berry phases, impose symmetry and sum rules, find the modes, and apply Gonze and Lee's formulas."}, "notes": ["Our DFT code calculated the response to a field and the vibrations at Γ by perturbation theory in PBE+D3, for the relaxed crystal."], "values": {"electronic_permittivity": 2.88, "static_permittivity": 6.9, "refractive_index": 1.698, "birefringence": 0.02, "lowest_optical_vibration_at_Γ_in_cm⁻¹": 88, "highest_vibration_at_Γ_without_the_longitudinal_shift_in_cm⁻¹": 3625, "highest_vibration_at_Γ_with_the_longitudinal_shift_in_cm⁻¹": 3625}, "structure": {"cell": {"a": 4.647, "b": 14.356, "c": 4.797, "beta": 100.25}, "sites": [["Be", "4e", 0.044, 0.1991, 0.3268], ["Al", "4e", 0.4578, 0.5556, 0.2483], ["H", "4e", 0.5147, 0.2052, 0.4804], ["Si", "4e", 0.0362, 0.6003, 0.6772], ["O", "4e", 0.0283, 0.7005, 0.8449], ["O", "4e", 0.1509, 0.6231, 0.378], ["O", "4e", 0.2625, 0.5317, 0.882], ["O", "4e", 0.2909, 0.0537, 0.8984], ["O", "4e", 0.3804, 0.1692, 0.3423]], "relaxed_in": "PBE+D3", "starting_structure": "a measured one from the Crystallography Open Database"}, "notes_on_the_results": {"notes": ["Electronic permittivity ε∞, with the ions held: 2.86 along b, and from 2.86 to 2.93 in the plane of a and c, with a mean of 2.88. Well below the gap and above the vibrations, the mean gives a refractive index of 1.698, and the birefringence is 0.020.", "Born charges in e, as means over directions, with their range over an element's sites: Be +1.88, Al +3.06, H +0.50, Si +3.19, O −1.84 to −1.42.", "Static permittivity, with the ions free and the cell held: 6.81 along b, and from 6.21 to 7.53 in the plane of a and c, with a mean of 6.85. Of the 3.97 that the ions add to the mean, 0.68 comes from the vibration at 380 cm⁻¹ (kinetic energy 58% O and 35% Al) and 0.32 from that at 425 cm⁻¹ (77% O and 14% Al). The polar vibrations' mean frequency, weighted by what each adds and taken over inverse squares, is 488 cm⁻¹. That leaves out those under 298 cm⁻¹, which together add only 0.06.", "Optical vibrations at Γ, without the longitudinal shift, run from 88 to 3625 cm⁻¹, and number 105. The lowest one's kinetic energy is 55% O, 22% Al and 20% Si, and the highest one's 94% H. With the field that a long polar wave brings, the highest frequency in any direction is 3625 cm⁻¹."]}, "run_times": {"this_calculation": ["Our DFT code, PBE+D3 DFPT Γ-point phonons, permittivity and Born charges with their ground state (36 atoms, 30 k-points): 3.1 min on 16 vCPUs (AMD EPYC)."]}}